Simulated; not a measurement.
{"formula": "Lu2Pd2In", "space_group": "P4/mbm", "property": "orbital make-up of the electronic states", "method": {"name": "r²SCAN, with Löwdin's projections of the states", "program": "our DFT code", "known_error": "In our tests on 61 crystals, our DFT code and VASP agreed within 0.05 eV on a centre and 1 point on a share nine times in ten, but another choice of orbitals often changes a share by 10 to 60% of itself, and typically moves a centre by 0.1 eV, or by 0.3 for an early metal's d and 0.7 for a metal's p."}, "notes": ["Our DFT code projects the states on free atoms' orbitals, made orthogonal by Löwdin's method, and our own script averages over energy, so counts and shares are approximate.", "A shell's centre is the mean energy of the middle 80% of its filled states, over all its element's atoms, and its marks are the means around their 10% and 90% points. Its count includes its share of the bonds, so a formally empty shell has one too.", "Energies are from the Fermi level, and states are counted down to −12 eV, or −17 for Lu 5d, In 5s and In 5p. A shell may have gaps between its marks, so its centre is a mean and needn't be a level. Weight in a distant band can pull a mark far out, and the centre too.", "Densities of states are of both spins, and are converged to about 5%, except beside narrow peaks and in dips. Those at the Fermi level are averaged over about 0.1 eV, so beside a steep edge they take in its tail.", "The rest of the states lies in shells that aren't named, such as most elements' outer s, or in no orbital, as between the atoms. Most metals' empty p shells aren't projected on, so their neighbours' counts and shares take in part of that weight.", "The d shell of Lu is wide enough to take in part of the neighbours' states, so its weight in the filled states and at the Fermi level can be too high.", "r²SCAN puts Lu's filled 4f levels too high, so their centre is too shallow.", "These states are calculated without spin–orbit coupling, which would split In 5p and Lu 4f."], "caution": "The crystal's structure or ground state is in some doubt; see the notes after the results.", "values": {"filled_shells": {"Lu 5d": {"electrons_per_atom": 2.0, "centre_eV": -2.65, "lower_mark_eV": -5.3, "upper_mark_eV": -0.3}, "Lu 4f": {"electrons_per_atom": 14.0, "centre_eV": -5.08, "lower_mark_eV": -5.1, "upper_mark_eV": -5.0}, "Pd 4d": {"electrons_per_atom": 9.3, "centre_eV": -3.52, "lower_mark_eV": -4.6, "upper_mark_eV": -2.3}, "In 5s": {"electrons_per_atom": 1.1, "centre_eV": -5.77, "lower_mark_eV": -7.5, "upper_mark_eV": -1.9}, "In 5p": {"electrons_per_atom": 2.3, "centre_eV": -2.42, "lower_mark_eV": -5.3, "upper_mark_eV": -0.3}}, "states_at_the_fermi_level_per_eV_per_atom": 0.45, "mean_states_per_eV_per_atom_in_ranges_from_the_fermi_level": {"−1.5 to 0 eV": 0.47, "−0.3 to 0 eV": 0.55, "0 to 0.3 eV": 0.47, "0 to 1.5 eV": 0.48}, "shares_at_the_fermi_level_percent": {"Lu 5d": 47, "In 5p": 24, "Pd 4d": 10, "In 5s": 1, "the rest": 17}, "states_at_the_fermi_level_per_eV_per_atom_of_its_element": {"Lu 5d": 0.53, "Lu 4f": 0.002, "Pd 4d": 0.11, "In 5s": 0.034, "In 5p": 0.55}}, "structure": {"cell": {"a": 7.624, "c": 3.577}, "sites": [["Lu", "4g", 0.1718, 0.6718, 0], ["Pd", "4h", 0.3714, 0.8714, 0.5], ["In", "2b", 0, 0, 0.5]], "relaxed_in": "r²SCAN", "starting_structure": "a calculated one from the Materials Project"}, "ground_state": {"method": "r²SCAN", "program": "our DFT code", "energy_above_hull_meV_per_atom": 0, "magnetic_order": "none"}, "notes_on_the_results": {"notes": ["Within 1.5 eV of the Fermi level the density of states, per eV and atom and averaged over about 0.1 eV, is highest (0.69) at +0.45 eV. Within 1.5 eV of the Fermi level it is lowest (0.33) at +1.15 eV.", "The remaining notes are on the crystal's structure and ground state.", "Learned potentials relaxed some other structures of this formula and put them higher, and DFT didn't calculate them, so one may still be lower."]}, "run_times": {"this_property": ["Our DFT code, r²SCAN single point with density of states (10 atoms, 250 k-points, 1,458-point k-mesh for the density of states): 29 s on 16 vCPUs (AMD EPYC)."]}}